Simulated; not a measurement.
{"step": "CNH* → NH* + C*", "face": "CoSi₂(110)", "about": "Part of a network of reactions for the thermal atomic layer deposition of CoSi2 on itself. The slab was cut from the crystal at rev-vdW-DF2's lattice (a = 5.349 Å), and is 7.6 Å thick, with its lowest 60% of atoms held and Co and Si outermost. In rev-vdW-DF2 its surface energy is 16% above that of the lowest face that was tried, (111), at chemical potentials midway between those of the film's equilibria with its two neighbouring solids. In rev-vdW-DF2's tests of this slab with Cl, CO and an adatom, a finer k-mesh than the energies' moved an energy of adsorption by up to 0.03 eV (1.8%), a wider cell (where the site was the same) by 0.02 eV (1.3%), and more held layers by 0.03 eV (1.8%), where the percentages are of those energies' mean size.", "method": "Plane-wave PAW DFT in our DFT code. rev-vdW-DF2 made the structures and vibrations, from starts that learned potentials proposed, and r²SCAN+rVV10, optB88-vdW and RPBE are single points on those structures. optB88-vdW is close kin to rev-vdW-DF2, so their agreement shows little, and RPBE has no dispersion, so it binds large fragments too weakly. A star marks what is adsorbed. Each fragment is alone in its cell on a clean face, where a film that grows is crowded and rough. Energies are electronic, with no zero-point energy unless they say so. The slab is Co30Si60, with its lowest 54 atoms held, in a cell of 1.21 nm² by 22.5 Å, with a dipole correction. Its k-mesh is 2×2 shifted for structures and 3×3 shifted for energies, which are extrapolated from a Gaussian smearing of 0.2 eV. Each energy had a search for lower electronic states. rev-vdW-DF2's also tested for a magnet, and the other methods have spin only where it found one. Wavenumbers are with the slab held still, so by the reduced mass the stretch of a bond to one of its atoms is too low, by up to about half where that atom is much the lighter. Reactants and products are each at their lowest found, and apart, from runs that aren't among those timed here. Atoms count as bonded within 1.22 times the sum of their covalent radii plus 0.1 Å, and hollows of different stacking aren't told apart.", "search": "The learned potential PET-MAD began 18 scans and 40 guesses with the bonds half made, and refined the lowest, which it also tried at 24 other places. Another learned potential climbed from 32 copies of the lowest tops. DFT tried 3 of the lowest paths, and a lower one may exist. Moves between sites and conformers are taken to be faster than the step. One calculator jumped between all these structures, which is the likely cause of any warning on its trajectory's energy.", "known_errors": ["Against 15 barriers of small molecules on Ru, Rh, Ir and NiAl, derived from measurements (three are those of functionals that match molecular beams, one of them RPBE), the mean absolute error was 0.41 eV (46% of the mean size) in rev-vdW-DF2, 0.50 (55%) in r²SCAN+rVV10, 0.35 (39%) in optB88-vdW and 0.16 (18%) in RPBE. On average rev-vdW-DF2 put the 7 from the gas 0.56 eV (77%) too low, the 5 splittings on the surface 0.29 eV (31%) too low and the 3 recombinations 0.28 eV (22%) too high. In rev-vdW-DF2, 29 differences between them of over 0.2 eV (0.87 on average) were 58% off, and 86% had the right sign. So rev-vdW-DF2 missed our pass mark (0.2 eV and 25%, with differences under 50% off and 85% right in sign). RPBE met it. Trends between faces are barely tested. No measured case had a halogen, a precursor or a large ligand, or was on Mo or a silicide.", "A random 162 steps were searched again on PET-MAD alone, about three times as hard and from another seed. In rev-vdW-DF2 its top was over 0.1 eV lower (about 14% of a typical barrier) in 24, and that much higher in 11. Only 10 of the lower ones were converged saddles that lead to the products, and those were at most 0.5 eV lower.", "As a test of the program alone, VASP made r²SCAN+rVV10 single points on the same structures for 1099 steps of smaller fragments without spin. Its barriers differed from our DFT code's by a mean 0.004 eV (0.6% of their mean size), and by at most 0.03."], "outcome": "The top is a saddle that was converged on DFT's forces, with a negative curvature along its mode. DFT relaxations from its two sides gave the structures before and after it. Those could stop at 0.05 eV/Å, so either may be a shelf and no true minimum.", "top_above_the_reactants_eV": {"rev-vdW-DF2": 1.03, "r²SCAN+rVV10": 1.06, "optB88-vdW": 1.03, "RPBE": 1.45, "range": "0.42 eV, 37% of their mean size (0.03 eV without RPBE)"}, "reaction_energy_eV": {"rev-vdW-DF2": -0.45, "r²SCAN+rVV10": -0.74, "optB88-vdW": -0.45, "RPBE": -0.19, "range": "0.55 eV, 120% of their mean size (0.29 eV without RPBE)", "signs": "agree"}, "rates": {"about": "By transition-state theory, at kT/h over the highest in free energy of the top and the two sides, with no tunnelling, diffusion or count of equivalent paths. Where two fragments meet, a constant is per site, and is to be multiplied by both coverages. The adsorbate's atoms vibrate harmonically on a rigid slab, with imaginary modes and those under 50 cm⁻¹ raised to that, which understates the entropy of what is loosely bound.", "°C": [200, 300, 400], "forward": {"rev-vdW-DF2_zero_point_change_to_the_top_eV": 0.01, "rev-vdW-DF2_prefactor_over_the_top_at_300_°C_per_s": "1.2e+11", "log10_rate_constant_per_s": {"rev-vdW-DF2": [0.1, 1.9, 3.2], "r²SCAN+rVV10": [-0.2, 1.7, 3.0], "optB88-vdW": [0.1, 2.0, 3.3], "RPBE": [-4.4, -1.8, 0.1], "range": [4.5, 3.8, 3.2], "range_without_RPBE": [0.3, 0.3, 0.3]}}, "backward": {"rev-vdW-DF2_zero_point_change_to_the_top_eV": -0.01, "rev-vdW-DF2_prefactor_over_the_top_at_300_°C_per_s": "4.9e+12", "log10_rate_constant_per_s": {"rev-vdW-DF2": [-3.0, -0.2, 1.7], "r²SCAN+rVV10": [-6.4, -3.0, -0.7], "optB88-vdW": [-2.9, -0.1, 1.8], "RPBE": [-4.7, -1.7, 0.5], "range": [3.5, 2.9, 2.5], "range_without_RPBE": [3.5, 2.9, 2.5]}}}, "in_rev-vdW-DF2": {"apart": {"CNH*": "C to 1 Co", "C*": "C to 2 Co and 2 Si", "NH*": "N to 2 Si"}, "along_the_path": {"before": {"eV_against_the_top_on_the_structures_mesh": -0.43, "parting_C1–N2_Å": 1.5, "bonded": "C to 1 Co and 2 Si; N to 2 Si"}, "top": {"eV_against_the_top_on_the_structures_mesh": 0.0, "parting_C1–N2_Å": 2.08, "bonded": "C to 1 Co and 2 Si; N to 2 Si"}, "after": {"eV_against_the_top_on_the_structures_mesh": -0.88, "parting_C1–N2_Å": 3.85, "bonded": "C to 1 Co and 2 Si; N to 2 Si"}}, "at_the_top": {"bonds_to_the_slab_Å": {"C1–Si(s)": [1.81, 1.81], "C1–Co(s)": [2.11], "N2–Si(s)": [1.86, 1.87]}, "own_bonds_Å": {"N2–H3": 1.03}, "bader_charge_e": -2.73, "bader_charges_e": {"C1": -1.56, "N2": -1.56, "H3": 0.38}, "work_function_eV": {"clean": 5.09, "with_it": 4.84}, "d_band_centre_of_the_bonded_atoms_when_clean_eV": -1.47, "largest_move_of_a_slab_atom_Å": 0.42, "wavenumbers_cm-1": "349i 324 371 463 524 803 888 950 3343", "structure_Å": "C1 0.00 0.00 0.35; N2 0.67 -1.90 0.85; H3 0.62 -1.75 1.87; Co(s) -0.16 0.46 -1.70; Si(s) -1.78 0.02 0.01; Si(s) 1.39 1.11 0.02; Si(s) -0.37 -3.18 -0.02; Si(s) 2.28 -2.27 -0.03"}}, "run_times": ["a search for a fragment's poses with the learned potential PET-MAD (93 atoms): 561 s on 16 vCPUs (Intel Xeon).", "a search for a step's saddles with the learned potential PET-MAD (93 atoms): 1,012 s on 16 vCPUs (Intel Xeon).", "rev-vdW-DF2 search for a saddle and its ends in our DFT code, with the learned potential PET-MAD choosing the steps, 2 runs (93 atoms): 327 to 694 s each on 16 vCPUs (AMD EPYC).", "rev-vdW-DF2 relaxation of a slab in our DFT code (90 atoms): 25 s on 16 vCPUs (AMD EPYC).", "rev-vdW-DF2 single point on a slab in our DFT code, with a search for lower electronic states, 3 runs (90 to 93 atoms): 28 to 1,223 s each on 16 vCPUs (AMD EPYC, Intel Xeon).", "r²SCAN+rVV10 single point on a slab in our DFT code, with a search for lower electronic states, 2 runs (90 to 93 atoms): 193 to 234 s each on 16 vCPUs (AMD EPYC, Intel Xeon).", "optB88-vdW single point on a slab in our DFT code, with a search for lower electronic states, 2 runs (90 to 93 atoms): 37 to 46 s each on 16 vCPUs (AMD EPYC, Intel Xeon).", "RPBE single point on a slab in our DFT code, with a search for lower electronic states, 2 runs (90 to 93 atoms): 50 to 58 s each on 16 vCPUs (AMD EPYC, Intel Xeon).", "searches for saddles and their ends with a learned potential, and not DFT (93 atoms): 6 s on one shared H100.", "rev-vdW-DF2 force constants of an adsorbate by finite differences in our DFT code (93 atoms): 366 s on 16 vCPUs (Intel Xeon)."]}